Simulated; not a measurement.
{"formula": "Hf2RhIrGe2", "space_group": "Pmc2_1", "property": "optical response and colour of a metal", "method": {"name": "r²SCAN", "program": "dft", "known_error": "In our tests on 21 metals, its reflectance near 633 nm missed the measured one by 4 percentage points in the median, but by 19 to 28 in copper, TiN and AuAl₂, and in an earlier test by 38 in VN."}, "notes": ["The spectrum is that of independent particles, without local fields or spin–orbit coupling. The free electrons' damping isn't calculated, but taken as 0.1 eV. The transitions between bands are smeared by 0.1 eV, and their lifetimes, which would smooth peaks and dips, are left out.", "A reflectance is a flat surface's at normal incidence, and the colour is that of its mirror reflection in daylight. They and ε are means over polarisations. The film is free-standing and has that mean ε, and the sunlight is AM1.5G. The sphere is far smaller than the wavelength, and a value for a range is a mean over photon energy.", "The lowest plasmon is taken as the first energy at which ε₁ rises through zero with an ε₂ under 2, or under 5 if that zero is sharp. The strongest peak of energy loss can lie far higher. Over 8 eV ε₁ often grazes zero, so the plasmon can be many eV wide, and another zero could have counted. Its energy hasn't been tested against measurement."], "structure": {"cell": {"a": 3.996, "b": 7.534, "c": 6.529}, "sites": [["Hf", "2a", 0, 0.0603, 0], ["Hf", "2b", 0.5, 0.4385, 0.0456], ["Rh", "2a", 0, 0.3158, 0.3732], ["Ir", "2b", 0.5, 0.1842, 0.673], ["Ge", "2a", 0, 0.3682, 0.7573], ["Ge", "2b", 0.5, 0.1342, 0.2894]], "relaxed_in": "r²SCAN", "starting_structure": "a guess, made by putting other elements into another crystal's structure, and relaxing or resizing it with learned potentials"}, "values": {"unscreened_plasma_energy_of_free_electrons_eV": 2.91, "least_unscreened_plasma_energy_over_polarisations_eV": 2.59, "polarisation_of_plasmon_and_onset": "along b", "lowest_plasmon_eV": 21.21, "interband_onset_eV": null, "reflectance_percent": {"450 nm": 45, "550 nm": 50, "633 nm": 53, "650 nm": 52}, "permittivity_at_633_nm": {"ε1": 7.9, "ε2": 22}, "interband_ε2": {"0.5 eV": 22, "0.75 eV": 13, "1 eV": 13, "1.25 eV": 29, "1.5 eV": 24, "2 eV": 22, "3 eV": 17, "5 eV": 10}, "colour_CIELAB": {"L*": 76, "a*": 2, "b*": 5, "C*": 6}, "sunlight_absorbed_by_an_opaque_piece_percent": 50, "daylight_through_a_10_nm_film_percent": 24, "width_of_hyperbolic_range_eV": 0.0, "absorption_of_a_small_sphere_in_water_um2_per_um3": {"400 to 700 nm": 12, "700 to 1350 nm": 3.6}, "mean_interband_ε2_from_800_to_2500_nm": 20}, "ground_state": {"method": "r²SCAN", "program": "dft", "energy_above_hull_meV_per_atom": 0, "magnetic_order": "none"}, "notes_on_the_results": {"notes": ["The free electrons' plasma energy is 2.91 eV (2.8 along a, 3.3 along b and 2.6 along c). The plasmon is given for light polarised along b, where the crystal conducts best. That polarisation's ε₁ first rises through zero at 0.79 eV, but with an ε₂ of 12 that is too damped to count as a plasmon. The lowest zero that is sharp, or has little loss, is the plasmon at 21.21 eV.", "Up to 8 eV, the mean ε₂ of the transitions between bands has a local peak of 30 at 1.3 eV. For light polarised along b, the ε₂ of the transitions between bands is already over 1 at 0.3 eV, the lowest energy that is looked at, so no onset is given. A clear window, in which it stays under 1 just above the plasmon, is looked for only where the plasmon lies under 5 eV.", "At 633 nm, depending on the polarisation, it reflects 52% along a, 48% along b and 57% along c, a contrast of 9 points.", "The absorption of a small sphere of it in water has no strong, clear peak between 0.5 and 5 eV, but rises to 41 μm² per μm³ by 5 eV. The sphere's plasmon needs ε₁ near −3.5 and a small ε₂.", "From 1.97 eV to 2.37 eV, ε₁ is negative for one polarisation and positive for another, and that is the widest of several such stretches. But to count as hyperbolic it has to be larger in size than ε₂ in both, and no such range is 0.05 eV wide. Within that stretch it comes nearest at 2.28 eV, where ε is 4.3 + 17i along a, 8.5 + 21i along b and −1.5 + 15i along c."]}, "run_times": {"this_property": ["r²SCAN single point with independent-particle optics (12 atoms, 320 k-points, 160-point k-mesh for the optics, 215 bands, k·p interpolation between the k-points): 3.0 min on 4 vCPUs (AMD EPYC)."]}}